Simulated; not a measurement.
{"formula": "C4H12N2O8P2Zn2", "space_group": "P-1", "property": "orbital make-up of the electronic states", "method": {"name": "r²SCAN+rVV10, with Löwdin's projections of the states", "program": "our DFT code", "known_error": "In our tests on 61 crystals, our DFT code and VASP agreed within 0.05 eV on a centre and 1 point on a share nine times in ten, but another choice of orbitals often changes a share by 10 to 60% of itself, and typically moves a centre by 0.1 eV, or by 0.3 for an early metal's d and 0.7 for a metal's p."}, "notes": ["Our DFT code projects the states on free atoms' orbitals, made orthogonal by Löwdin's method, and our own script averages over energy, so counts and shares are approximate.", "A shell's centre is the mean energy of the middle 80% of its filled states, over all its element's atoms, and its marks are the means around their 10% and 90% points. Its count includes its share of the bonds, so a formally empty shell has one too.", "In our tests against measurement (in arXiv:1505.05245 and arXiv:2007.11150), r²SCAN put the d states of Zn and Cd 1.6 to 3.2 eV too high.", "Energies are from the valence-band top, and states are counted down to −12 eV, or −17 for Zn 3d. A shell may have gaps between its marks, so its centre is a mean and needn't be a level. Weight in a distant band can pull a mark far out, and the centre too.", "The shares of the highest filled and the lowest empty state are means over any states that are degenerate with them. Those within 0.3 eV can differ, since a flatter band nearby can outweigh that state.", "The remaining notes are on the crystal's structure and ground state.", "The gap in r²SCAN+rVV10 is typically 20 to 30% too narrow, by our tests."], "caution": "Some of these results are doubtful; see the notes after them.", "values": {"filled_shells": {"N 2p": {"electrons_per_atom": 3.7, "centre_eV": -7.02, "lower_mark_eV": -10.5, "upper_mark_eV": -2.9}, "H 1s": {"electrons_per_atom": 0.6, "centre_eV": -5.81, "lower_mark_eV": -10.1, "upper_mark_eV": -3.2}, "Zn 3d": {"electrons_per_atom": 9.9, "centre_eV": -3.95, "lower_mark_eV": -5.6, "upper_mark_eV": -1.9}, "C 2p": {"electrons_per_atom": 2.9, "centre_eV": -5.23, "lower_mark_eV": -8.9, "upper_mark_eV": -3.0}, "P 3p": {"electrons_per_atom": 1.1, "centre_eV": -4.81, "lower_mark_eV": -6.4, "upper_mark_eV": -2.2}, "O 2p": {"electrons_per_atom": 5.1, "centre_eV": -2.67, "lower_mark_eV": -6.5, "upper_mark_eV": -0.3}}, "shares_within_0.3_eV_of_the_valence_band_top_percent": {"O 2p": 89, "Zn 3d": 8, "N 2p": 1, "C 2p": 1, "the rest": 1}, "shares_within_0.3_eV_of_the_conduction_band_bottom_percent": {"H 1s": 9, "O 2p": 8, "C 2p": 2, "the rest": 80}, "shares_of_the_highest_filled_state_percent": {"O 2p": 89, "Zn 3d": 9, "N 2p": 1, "C 2p": 1, "the rest": 1}, "shares_of_the_lowest_empty_state_percent": {"H 1s": 11, "O 2p": 6, "C 2p": 2, "the rest": 80}}, "structure": {"cell": {"a": 5.033, "b": 10.618, "c": 10.592, "alpha": 67.48, "beta": 87.39, "gamma": 80.58}, "sites": [["N", "2i", 0.1575, 0.3768, 0.0886], ["N", "2i", 0.1438, 0.409, 0.6225], ["H", "2i", 0.0002, 0.3315, 0.1511], ["H", "2i", -0.0152, 0.3755, 0.6854], ["H", "2i", 0.0925, 0.2932, 0.9441], ["H", "2i", 0.1326, 0.2532, 0.5458], ["H", "2i", 0.1472, 0.5904, 0.6614], ["H", "2i", 0.2216, 0.4921, 0.204], ["H", "2i", 0.265, 0.4374, 0.8825], ["H", "2i", 0.3083, 0.3879, 0.4444], ["H", "2i", 0.2986, 0.5897, 0.5086], ["H", "2i", 0.3384, 0.314, 0.1252], ["H", "2i", 0.3264, 0.5584, 0.0341], ["H", "2i", 0.3308, 0.3636, 0.6774], ["Zn", "2i", 0.2142, 0.9873, 0.3595], ["Zn", "2i", 0.2883, 0.9966, 0.8586], ["C", "2i", 0.0996, 0.3944, 0.946], ["C", "2i", 0.1297, 0.3644, 0.5061], ["C", "2i", 0.1275, 0.5616, 0.5745], ["C", "2i", 0.1671, 0.5114, 0.0995], ["P", "2i", 0.2828, 0.8188, 0.1635], ["P", "2i", 0.3362, 0.8314, 0.6724], ["O", "2i", 0.0262, 0.1524, 0.8452], ["O", "2i", 0.165, 0.9533, 0.7064], ["O", "2i", 0.2341, 0.8414, 0.5343], ["O", "2i", 0.302, 0.6938, 0.7851], ["O", "2i", 0.3702, 0.6704, 0.2629], ["O", "2i", 0.4042, 0.8423, 0.0218], ["O", "2i", 0.3833, 0.9219, 0.2179], ["O", "2i", 0.3667, 0.1496, 0.3312]], "relaxed_in": "r²SCAN+rVV10", "starting_structure": "a measured one from the Crystallography Open Database"}, "ground_state": {"method": "r²SCAN+rVV10", "program": "our DFT code", "energy_above_hull_meV_per_atom": 82, "magnetic_order": "none"}, "notes_on_the_results": {"notes": ["What a shell has below the lowest energy that is counted, as in the 2s bands of N, O and F, is left out, so its count can be short. That limit may run through a band here, so the marks and centres of N 2p and H 1s may depend on it.", "The rest of the states lies in shells that aren't named, such as most elements' outer s, or in no orbital, as between the atoms. At the conduction-band bottom it is so large that the named shells are a poor description. Most metals' empty p shells aren't projected on, so their neighbours' counts and shares take in part of that weight."]}, "run_times": {"this_property": ["Our DFT code, r²SCAN+rVV10 single point with density of states (60 atoms, 45 k-points, 396-point k-mesh for the density of states): 1.8 min on 16 vCPUs (AMD EPYC)."]}}